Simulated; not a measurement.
{"material": "amorphous Sc₀.₈Ta₀.₂O₁.₂₄N₀.₃₁ on Si₃Ge", "family": "amorphous insulators on silicon, germanium and other cubic channels", "design": {"channel": "Si3Ge", "host": "Sc", "guest": "Ta", "share": 0.2, "nitrogen": 0.2}, "what": "one cell of amorphous Sc₀.₈Ta₀.₂O₁.₂₄N₀.₃₁", "formula": "Sc32Ta8N12O50", "method": "Quenched from the melt with the learned potential PET-MAD, which also gave the vibrations, and relaxed with its cell in r²SCAN (our DFT code). The gap with vibrations is from one snapshot, so its difference from the gap at rest is noisy. A gap is at Γ. It passes over one filled level for every 20 anions, and up to as many empty ones that are spread over fewer than ten atoms. Our DFT code is version 0.2.0, and VASP is version 6.6.1, in our patched build r10. PET-MAD gives forces in two ways, as the gradient of its energy and by a quicker direct prediction, which needn't agree with it. This cell was quenched with the gradient, and the glasses in the method's own check against measurements with the direct forces. The optical permittivity is from r²SCAN in VASP.", "check_against_measurements": {"summary": "This method failed its check, against internal photoemission from one group on 12 channels and photoemission from seven groups on silicon. Between channels, a change in the insulator's conduction edge over the channel's valence edge was 0.68 eV off (root mean square), where 0.5 was allowed and predicting no change gives 0.70. A change of insulator was 0.69 eV off for electrons, against 0.64, and 0.87 for holes, against 0.92. Without silica, both were about twice as far off as predicting no change. Against internal photoemission, the conduction edges of insulators other than silica lay 0.5 eV too low on silicon, on average, and 0.5 eV too high on germanium. Barriers for holes were 0.7 eV too high on average, and Al₂O₃'s and HfO₂'s on silicon 0.9 to 2.3 eV too high. Nine of the alloy channels weren't compared, SiGe among them. The channel's gap, which the barrier for electrons subtracts, is unchecked, as are the density, the permittivity and the bonds.", "properties": {}}, "caveats": ["By our own rule, a cell is partly crystallised if its cations' strongest Bragg peak is over half a perfect crystal's. Glassy ones have 0.15 to 0.4 of it, and some lie between.", "The hybrid's gaps of these glasses can miss those of real films by about 2 eV either way. Silica's is 9.9 eV against a measured 8.9 (Afanas'ev and Stesmans, 2000)."], "quench_ps": 13.8, "partly_crystallised": false, "density_g_cm3": 5.096, "optical_permittivity_zz": 4.873, "gap_ev": {"r2scan": 3.399, "hse06": 4.35, "dielectric_dependent_pbe0": 4.728, "dielectric_dependent_pbe0_with_vibrations": 4.582}, "cations": {"Sc": {"anions_around": 5.875, "median_bond_angstrom": 2.131}, "Ta": {"anions_around": 6.0, "median_bond_angstrom": 2.023}}, "largest_force_left_ev_angstrom": 0.023, "structure_from_learned_potential": {"lattice_angstrom": [[10.828, 0.0, 0.0], [0.0, 10.828, 0.0], [0.0, 0.0, 10.828]], "sites_fractional": [["Sc", 0.6393, 0.2615, 0.9631], ["O", 0.4981, 0.2854, 0.2814], ["Sc", 0.2745, 0.6061, 0.793], ["Ta", 0.6137, 0.5507, 0.7903], ["Sc", 0.8357, 0.4226, 0.4592], ["O", 0.9988, 0.3737, 0.7566], ["O", 0.5383, 0.3867, 0.7915], ["Sc", 0.1071, 0.8413, 0.8271], ["O", 0.9204, 0.6505, 0.0428], ["O", 0.795, 0.9456, 0.5551], ["N", 0.2386, 0.2853, 0.8898], ["Sc", 0.8598, 0.1638, 0.1691], ["O", 0.8046, 0.3479, 0.8871], ["N", 0.4476, 0.2171, 0.0073], ["O", 0.9144, 0.4707, 0.3001], ["Sc", 0.5984, 0.2522, 0.4338], ["Sc", 0.8516, 0.121, 0.4881], ["Sc", 0.5931, 0.0832, 0.6764], ["Sc", 0.3698, 0.3301, 0.7082], ["Sc", 0.8597, 0.0561, 0.8923], ["O", 0.9289, 0.2863, 0.5439], ["Ta", 0.0552, 0.3002, 0.9167], ["O", 0.7603, 0.6955, 0.7636], ["O", 0.2733, 0.1687, 0.3502], ["Ta", 0.2806, 0.8921, 0.0935], ["O", 0.6501, 0.441, 0.4127], ["N", 0.4038, 0.9527, 0.9586], ["O", 0.4367, 0.9917, 0.2139], ["Ta", 0.7449, 0.7733, 0.2628], ["Sc", 0.5484, 0.6189, 0.4291], ["N", 0.9706, 0.1669, 0.9896], ["Ta", 0.3239, 0.1077, 0.9045], ["Sc", 0.2832, 0.6951, 0.303], ["Sc", 0.8379, 0.4766, 0.0405], ["O", 0.5965, 0.8972, 0.7034], ["Ta", 0.8259, 0.287, 0.7212], ["O", 0.0195, 0.0399, 0.4601], ["Sc", 0.4614, 0.8249, 0.8239], ["Sc", 0.3753, 0.1656, 0.1891], ["O", 0.1793, 0.034, 0.8207], ["Sc", 0.6078, 0.4332, 0.2214], ["O", 0.0699, 0.8769, 0.6453], ["N", 0.2909, 0.7849, 0.7493], ["Sc", 0.1007, 0.6106, 0.0209], ["O", 0.7782, 0.4545, 0.6642], ["O", 0.1597, 0.4237, 0.4021], ["N", 0.2695, 0.3454, 0.1724], ["O", 0.4018, 0.5465, 0.342], ["Sc", 0.9246, 0.5869, 0.7035], ["Sc", 0.5846, 0.9658, 0.0824], ["O", 0.8722, 0.7198, 0.5726], ["O", 0.9836, 0.5225, 0.5416], ["N", 0.9133, 0.7607, 0.3222], ["O", 0.2583, 0.9904, 0.5499], ["O", 0.5964, 0.6404, 0.6123], ["Sc", 0.5085, 0.9229, 0.3744], ["O", 0.2073, 0.2269, 0.6181], ["O", 0.2373, 0.0764, 0.0834], ["O", 0.0728, 0.6427, 0.8151], ["Sc", 0.3337, 0.3774, 0.3614], ["Sc", 0.1087, 0.3833, 0.5795], ["O", 0.3817, 0.7497, 0.146], ["N", 0.6933, 0.5667, 0.9491], ["O", 0.7604, 0.1917, 0.3472], ["O", 0.6507, 0.9273, 0.2588], ["O", 0.8034, 0.8414, 0.1114], ["O", 0.6534, 0.7817, 0.437], ["O", 0.7136, 0.0954, 0.0406], ["Sc", 0.5323, 0.6468, 0.0458], ["O", 0.2603, 0.4718, 0.6664], ["Sc", 0.3424, 0.1396, 0.5162], ["Sc", 0.7914, 0.7505, 0.9468], ["O", 0.4319, 0.3114, 0.5275], ["Sc", 0.9738, 0.8553, 0.4883], ["N", 0.1467, 0.8094, 0.0171], ["Sc", 0.1056, 0.0651, 0.6467], ["O", 0.7067, 0.2168, 0.5905], ["O", 0.1338, 0.6063, 0.2152], ["O", 0.4031, 0.7781, 0.4333], ["Sc", 0.0243, 0.6076, 0.3711], ["O", 0.9572, 0.0064, 0.2034], ["O", 0.928, 0.1312, 0.7206], ["Sc", 0.9947, 0.8361, 0.1548], ["O", 0.6062, 0.814, 0.9765], ["O", 0.9146, 0.8828, 0.88], ["O", 0.7045, 0.1552, 0.8094], ["N", 0.0292, 0.4247, 0.0356], ["Ta", 0.3414, 0.3803, 0.0222], ["O", 0.4927, 0.4634, 0.0765], ["N", 0.6448, 0.6302, 0.2262], ["Sc", 0.1082, 0.0737, 0.2914], ["O", 0.0124, 0.2283, 0.2577], ["O", 0.5234, 0.0717, 0.4899], ["Sc", 0.0814, 0.3907, 0.2251], ["O", 0.269, 0.5373, 0.9676], ["O", 0.1845, 0.8909, 0.2502], ["N", 0.473, 0.6347, 0.8477], ["Ta", 0.7145, 0.7897, 0.6109], ["O", 0.4226, 0.1358, 0.7444], ["O", 0.7315, 0.3394, 0.1203], ["Sc", 0.256, 0.8148, 0.5697], ["O", 0.146, 0.7277, 0.4472]]}, "structure_after_r2scan": {"lattice_angstrom": [[10.495, 0.02, 0.085], [0.02, 11.045, -0.188], [0.085, -0.188, 10.839]], "sites_fractional": [["Sc", 0.637, 0.2686, 0.9638], ["O", 0.4987, 0.2801, 0.2846], ["Sc", 0.2743, 0.6039, 0.791], ["Ta", 0.6161, 0.5441, 0.7908], ["Sc", 0.8535, 0.3813, 0.4067], ["O", 0.9939, 0.3883, 0.7453], ["O", 0.5275, 0.3868, 0.7996], ["Sc", 0.1106, 0.8415, 0.8229], ["O", 0.9187, 0.6731, 0.0598], ["O", 0.8067, 0.9381, 0.5467], ["N", 0.2239, 0.2823, 0.8865], ["Sc", 0.8489, 0.1824, 0.1697], ["O", 0.8216, 0.3258, 0.889], ["N", 0.4424, 0.2202, 0.0017], ["O", 0.9098, 0.4898, 0.274], ["Sc", 0.5931, 0.2587, 0.4432], ["Sc", 0.8464, 0.1064, 0.4646], ["Sc", 0.5902, 0.0749, 0.6732], ["Sc", 0.3582, 0.3227, 0.7169], ["Sc", 0.8554, 0.068, 0.9028], ["O", 0.9261, 0.2685, 0.5451], ["Ta", 0.0278, 0.3063, 0.9186], ["O", 0.7726, 0.6942, 0.7613], ["O", 0.2704, 0.1793, 0.3519], ["Ta", 0.2831, 0.8969, 0.0952], ["O", 0.6613, 0.4381, 0.4121], ["N", 0.399, 0.9501, 0.9541], ["O", 0.4352, 0.9965, 0.2101], ["Ta", 0.7494, 0.7634, 0.2624], ["Sc", 0.5588, 0.6078, 0.4449], ["N", 0.973, 0.1733, 0.0119], ["Ta", 0.3169, 0.1038, 0.9089], ["Sc", 0.2978, 0.6676, 0.3004], ["Sc", 0.8286, 0.5068, 0.0822], ["O", 0.6052, 0.8926, 0.6977], ["Ta", 0.821, 0.2859, 0.7123], ["O", 0.0307, 0.0474, 0.4694], ["Sc", 0.4698, 0.8197, 0.8225], ["Sc", 0.3783, 0.1695, 0.1843], ["O", 0.1748, 0.0293, 0.8204], ["Sc", 0.5878, 0.434, 0.2248], ["O", 0.0915, 0.8884, 0.6368], ["N", 0.2956, 0.7799, 0.7444], ["Sc", 0.1006, 0.6198, 0.0246], ["O", 0.7616, 0.4476, 0.6836], ["O", 0.157, 0.4348, 0.4009], ["N", 0.2691, 0.3427, 0.1706], ["O", 0.4219, 0.5269, 0.3324], ["Sc", 0.9245, 0.575, 0.7006], ["Sc", 0.6056, 0.9534, 0.0999], ["O", 0.903, 0.7223, 0.5742], ["O", 0.9614, 0.5037, 0.5265], ["N", 0.9248, 0.7694, 0.3143], ["O", 0.3079, 0.965, 0.4927], ["O", 0.5994, 0.6404, 0.6223], ["Sc", 0.4706, 0.9264, 0.3786], ["O", 0.1983, 0.2195, 0.6171], ["O", 0.2361, 0.0812, 0.078], ["O", 0.0687, 0.6481, 0.8155], ["Sc", 0.329, 0.3692, 0.3664], ["Sc", 0.1004, 0.3784, 0.5777], ["O", 0.3797, 0.7541, 0.1536], ["N", 0.7027, 0.5647, 0.9431], ["O", 0.7583, 0.2127, 0.348], ["O", 0.6341, 0.9008, 0.2822], ["O", 0.7903, 0.86, 0.1162], ["O", 0.6882, 0.7423, 0.4397], ["O", 0.7094, 0.1004, 0.0468], ["Sc", 0.5323, 0.6422, 0.0406], ["O", 0.2534, 0.4653, 0.6679], ["Sc", 0.3398, 0.1359, 0.5172], ["Sc", 0.7962, 0.7568, 0.946], ["O", 0.4237, 0.31, 0.5298], ["Sc", 0.9909, 0.8607, 0.4813], ["N", 0.1473, 0.8138, 0.0175], ["Sc", 0.0908, 0.074, 0.6603], ["O", 0.7074, 0.2006, 0.5886], ["O", 0.1415, 0.5964, 0.2148], ["O", 0.4202, 0.7524, 0.4323], ["Sc", 0.019, 0.6096, 0.3777], ["O", 0.9278, 0.0299, 0.2405], ["O", 0.9424, 0.1478, 0.7515], ["Sc", 0.9901, 0.8651, 0.1561], ["O", 0.6071, 0.8108, 0.9762], ["O", 0.9124, 0.8954, 0.8833], ["O", 0.6964, 0.1562, 0.8078], ["N", 0.0183, 0.4373, 0.0339], ["Ta", 0.3331, 0.3769, 0.0157], ["O", 0.4898, 0.4617, 0.0681], ["N", 0.6666, 0.617, 0.2036], ["Sc", 0.0996, 0.0954, 0.2982], ["O", 0.9946, 0.258, 0.2837], ["O", 0.5288, 0.0773, 0.484], ["Sc", 0.0842, 0.4021, 0.2138], ["O", 0.2661, 0.5354, 0.964], ["O", 0.1643, 0.9236, 0.2412], ["N", 0.4723, 0.6344, 0.8521], ["Ta", 0.7323, 0.7823, 0.6093], ["O", 0.4146, 0.132, 0.736], ["O", 0.726, 0.345, 0.1229], ["Sc", 0.2679, 0.8097, 0.5643], ["O", 0.1565, 0.724, 0.4395]]}, "run_times": ["r²SCAN and HSE06 on the channel's crystal in our DFT code (8 atoms): 120 s on 16 vCPUs (Intel Xeon).", "melt and quench of the insulator on the channel with PET-MAD, 10 runs (230 atoms): 471 to 2,065 s each on 16 vCPUs (AMD EPYC, Intel Xeon).", "r²SCAN relaxation of the stack in our DFT code, 10 runs (230 atoms): 174 to 432 s each on 16 vCPUs (AMD EPYC, Intel Xeon).", "melt, quench and vibrations of the glass with PET-MAD, on its energy's gradient, 6 runs (102 atoms): 2,633 to 3,843 s each on 4 vCPUs (AMD EPYC).", "r²SCAN relaxation of the glass in our DFT code, 6 runs (102 atoms): 72 to 853 s each on 16 vCPUs (AMD EPYC, Intel Xeon).", "levels of the glass in our DFT code, once with HSE06 and twice with dielectric-dependent PBE0, 6 runs (102 atoms): 200 to 387 s each on 16 vCPUs (AMD EPYC, Intel Xeon)."]}